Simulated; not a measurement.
{"formula": "Ca2Fe9O13", "space_group": "C2/m", "property": "Bader charges", "method": {"name": "r²SCAN+U (U = 2.5 eV on Fe), with Bader's analysis of the density", "program": "our DFT code", "known_error": "In our tests on over 100 crystals, our DFT code's and VASP's mean charges of an element differed by 0.01 e in the median, and by about 0.3 e at most, in perchlorates, where our DFT code's match a calculation with all the electrons."}, "notes": ["Sites are numbered by element in the order of the structure's list, and are given only where an element's atoms differ by 0.05 e or more.", "A Bader charge is not an oxidation state: in a salt it's usually smaller, and in an alloy it also counts how the atoms share the space.", "Our own script averages the atoms' charges, and gives any maximum of the density on a bond between two like atoms of a non-metal or metalloid to those atoms.", "Electrons between the atoms, as in an electride, count as an atom's unless the density has a maximum there.", "The remaining notes are on the crystal's structure and ground state.", "r²SCAN+U can choose the wrong magnetic order, or give one to a crystal that really has none."], "caution": "The crystal's structure or ground state is in some doubt; see the notes after the results.", "structure": {"cell": {"a": 10.231, "b": 3.026, "c": 16.728, "beta": 98.71}, "sites": [["Ca", "4i", 0.2765, 0, 0.2719], ["Fe", "2a", 0, 0, 0], ["Fe", "4i", 0.1488, 0, 0.5391], ["Fe", "4i", 0.2569, 0, 0.9176], ["Fe", "4i", 0.4431, 0, 0.6221], ["Fe", "4i", 0.5011, 0, 0.8313], ["O", "2d", 0, 0.5, 0.5], ["O", "4i", 0.0797, 0, 0.6434], ["O", "4i", 0.1012, 0, 0.1131], ["O", "4i", 0.1355, 0, 0.8171], ["O", "4i", 0.1901, 0, 0.4219], ["O", "4i", 0.3774, 0, 0.0294], ["O", "4i", 0.392, 0, 0.7275]], "relaxed_in": "r²SCAN+U (U = 2.5 eV on Fe)", "starting_structure": "a calculated one from the Materials Project"}, "values": {"mean_charges_e": {"Ca": 1.57, "Fe": 1.63, "O": -1.37}, "charges_of_unlike_sites_e": {"Fe1": 1.87, "Fe2": 1.43, "Fe3": 1.42, "Fe4": 1.87, "Fe5": 1.66, "O1": -1.39, "O2": -1.36, "O3": -1.38, "O4": -1.38, "O5": -1.38, "O6": -1.38, "O7": -1.32}, "mean_basin_volumes_Å3": {"Ca": 11.0, "Fe": 8.6, "O": 12.1}}, "ground_state": {"method": "r²SCAN+U", "program": "our DFT code", "energy_above_hull_meV_per_atom": 27, "magnetic_order": "antiferromagnetic", "kind_of_order_is_decided_in_this_method": false}, "notes_on_the_results": {"notes": ["The remaining notes are on the crystal's structure and ground state.", "Started from a learned potential's guess instead, DFT relaxes the crystal into another form, with space group C2/m and 10.59 Å³ per atom, which is 8 meV per atom lower.", "Another structure of this formula, one from the Materials Project in space group C2/m too, with much the same sites, lies 8 meV per atom below the crystal.", "The lowest calculated mixture of competing phases rests on the fitted energy of Fe, with which that metal's compounds are usually off by 0.1 eV for each of its atoms, and seldom by over 0.3. Alloys and other metal-rich compounds of Fe are left out in r²SCAN+U, and one of them might lower the mixture.", "The magnetic order is undecided, since the lowest states are too close to rank with confidence.", "The gap depends on the order: in r²SCAN+U and on the same k-points, another state, with a net moment of 6.0 μB per formula unit, has a gap of 0.24 eV.", "The crystal comes out as a metal with its U, which suits insulators: a U favours moments, and an order of charges or orbitals that would open a gap can be missed."]}, "run_times": {"this_property": ["Our DFT code, r²SCAN+U single point with Bader charges (48 atoms, 192 k-points, spin-polarised): 6.7 min on 16 vCPUs (AMD EPYC)."]}}